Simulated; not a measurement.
{"formula": "NaTlPb2Cl8", "space_group": "P2/m", "property": "band gap", "method": {"name": "HSE06, without phonons or spin–orbit coupling, but for the values that name the coupling", "program": "dft", "known_error": "In our tests on 150 semiconductors to which it gave 1 to 4 eV, HSE06 missed the measured gap by 0.3 eV on average, and was up to about 1 eV too narrow in ionic ones."}, "notes": ["HSE06's band edges were sought on its k-mesh, at points where the ground state's bands lie at or near their edges, and where its own levels pointed to a narrower gap. So a place that symmetry doesn't fix is usually taken from those bands, and is only rough.", "The change that spin–orbit coupling makes to the gap is from HSE06 made self-consistent with it.", "If this is a halide perovskite, its gap with the coupling is far too narrow: in our tests by 0.5 eV with germanium, and in static cubic cells by 1.1 to 2.1 with tin and 1.5 with lead.", "Coordinates of k are in the reciprocal axes of the conventional cell."], "structure": {"cell": {"a": 6.307, "b": 8.327, "c": 6.597, "beta": 90.32}, "sites": [["Na", "1a", 0, 0, 0], ["Tl", "1b", 0, 0.5, 0], ["Pb", "2l", 0.5, 0.2476, 0.5], ["Cl", "2m", 0.2537, 0, 0.6582], ["Cl", "2n", 0.2204, 0.5, 0.6658], ["Cl", "4o", 0.2375, 0.2677, 0.1386]], "relaxed_in": "r²SCAN+rVV10", "starting_structure": "a calculated one from the Alexandria database"}, "values": {"band_gap_eV": 2.3, "gap_type": "indirect", "valence_top_at": "zone-boundary point k = (0.5, 0, 0)", "conduction_bottom_at": "near k = (0.33, 0, 0.33)", "least_direct_gap_eV": 2.41, "least_direct_gap_at": "zone-boundary point k = (0.5, 0, 0)", "band_gap_with_spin_orbit_eV": 2.27, "least_direct_gap_with_spin_orbit_eV": 2.36}, "ground_state": {"method": "r²SCAN+rVV10", "program": "dft", "energy_above_hull_meV_per_atom": 50, "band_gap_eV": 1.69, "band_gap_with_spin_orbit_eV": 1.66, "magnetic_order": "none"}, "run_times": {"this_property": ["HSE06 single point with band energies, 2 runs (12 atoms): 21 s (12 k-points, bands at 2 k-points) and 28 s (36 k-points, bands at 9 k-points) on 16 vCPUs (Intel Xeon).", "HSE06+SOC single point with band energies (12 atoms, 12 k-points, bands at 2 k-points): 1.8 min on 16 vCPUs (Intel Xeon).", "Together these used 41 vCPU-minutes."]}}